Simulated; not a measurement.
{"formula": "LaRh2IrB", "space_group": "P4/mmm", "property": "magnetic ground state among collinear orders", "method": {"name": "r²SCAN", "program": "dft", "known_error": "On metals with no moment on V to Ni or in an f shell in our tests, it told rightly whether a magnet has a net moment or is an antiferromagnet in 4 of 7, gave moments to 7 of 18 that have no magnetic order, and made weak magnets' moments several times too large. Its competing phases and elements may have used any of our builds. Put on one zero, their energies agreed within 0.13 meV per atom in nine of ten, but about one magnetic run in fifty ended in another state."}, "notes": ["The moments are spins alone, and a site's is that within a sphere whose radius is about 0.4 of its atom's shortest bond.", "The values with spin–orbit coupling rest on a further run, with no atom moved and the spins started along c. All the others leave it out."], "caution": "Some of these results are doubtful; see the notes after them.", "values": {"magnetic_order": "ferromagnetic", "kind_of_order_is_decided_in_this_method": false, "net_moment_μB_per_formula_unit": 0.43, "magnetisation_T": 0.064, "site_moments_μB": {"Rh": 0.18, "Ir": 0.09}, "spin_polarisation_at_fermi_level_percent": -14, "with_spin_orbit": {"net_spin_moment_μB_per_formula_unit": 0.0}, "without_it_on_the_same_k_points": {"net_spin_moment_μB_per_formula_unit": 0.09}, "list_of_orders": [{"order": "parallel spins", "energy_meV_per_magnetic_atom": 0}, {"order": "no moments", "energy_meV_per_magnetic_atom": 2.4}]}, "structure": {"cell": {"a": 4.299, "c": 4.214}, "sites": [["La", "1a", 0, 0, 0], ["Rh", "2e", 0, 0.5, 0.5], ["Ir", "1c", 0.5, 0.5, 0], ["B", "1d", 0.5, 0.5, 0.5]], "relaxed_in": "r²SCAN", "starting_structure": "a calculated one from the Alexandria database"}, "ground_state": {"method": "r²SCAN", "program": "dft", "energy_above_hull_meV_per_atom": 44}, "notes_on_the_results": {"notes": ["By their coarse meshes of k-points, the list's energies can be several meV off.", "The polarisation is averaged over about 0.1 eV, and is negative since it favours the minority spin.", "The magnetic order is undecided, since the lowest states are too close to rank with confidence. One of them has no moments, and the values are for another. DFT often gives a metal weak moments that the real one lacks, so this one's may not be real.", "This is the lowest state found from seven collinear starts. The list's distances and energies, per Rh, are from rougher runs with fewer k-points, on the structure relaxed from parallel spins. With the full k-points, and relaxed only where that promised a gain, the best other state lies 1.5 meV per Rh higher.", "Its states at the Fermi level have no value with spin–orbit coupling, since the ground state and the further runs with it and without it don't all have the same net moment, which may or may not be the coupling's doing.", "The moments vanish in a run with spin–orbit coupling, so the magnetic order that is given may exist only without it."]}}